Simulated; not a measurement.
{"formula": "Sr3Al2Si4", "space_group": "C2/m", "property": "orbital make-up of the electronic states", "method": {"name": "r²SCAN, with Löwdin's projections of the states", "program": "our DFT code", "known_error": "In our tests on 61 crystals, our DFT code and VASP agreed within 0.05 eV on a centre and 1 point on a share nine times in ten, but another choice of orbitals often changes a share by 10 to 60% of itself, and typically moves a centre by 0.1 eV, or by 0.3 for an early metal's d and 0.7 for a metal's p."}, "notes": ["Our DFT code projects the states on free atoms' orbitals, made orthogonal by Löwdin's method, and our own script averages over energy, so counts and shares are approximate.", "A shell's centre is the mean energy of the middle 80% of its filled states, over all its element's atoms, and its marks are the means around their 10% and 90% points. Its count includes its share of the bonds, so a formally empty shell has one too.", "Energies are from the Fermi level, and states are counted down to −17 eV. A shell may have gaps between its marks, so its centre is a mean and needn't be a level. Weight in a distant band can pull a mark far out, and the centre too.", "Densities of states are of both spins, and are converged to about 5%, except beside narrow peaks and in dips. Those at the Fermi level are averaged over about 0.1 eV, so beside a steep edge they take in its tail.", "The rest of the states lies in shells that aren't named, such as most elements' outer s, or in no orbital, as between the atoms. Most metals' empty p shells aren't projected on, so their neighbours' counts and shares take in part of that weight.", "The empty d shell of Sr is projected on for the shares, and not for the counts.", "The d shell of Sr is wide enough to take in part of the neighbours' states, so its weight at the Fermi level can be too high."], "values": {"filled_shells": {"Al 3p": {"electrons_per_atom": 2.1, "centre_eV": -4.19, "lower_mark_eV": -8.7, "upper_mark_eV": -1.5}, "Si 3p": {"electrons_per_atom": 3.5, "centre_eV": -2.63, "lower_mark_eV": -5.8, "upper_mark_eV": -0.8}}, "states_at_the_fermi_level_per_eV_per_atom": 0.048, "mean_states_per_eV_per_atom_in_ranges_from_the_fermi_level": {"−1.5 to 0 eV": 0.38, "−0.3 to 0 eV": 0.095, "0 to 0.3 eV": 0.053, "0 to 1.5 eV": 0.35}, "shares_at_the_fermi_level_percent": {"Si 3p": 45, "Sr 4d": 37, "Al 3p": 4, "the rest": 14}, "states_at_the_fermi_level_per_eV_per_atom_of_its_element": {"Sr 4d": 0.053, "Al 3p": 0.01, "Si 3p": 0.048}}, "structure": {"cell": {"a": 12.592, "b": 4.119, "c": 8.744, "beta": 109.75}, "sites": [["Sr", "2a", 0, 0, 0], ["Sr", "4i", 0.3973, 0, 0.3158], ["Al", "4i", 0.2953, 0, 0.6541], ["Si", "4i", 0.1115, 0, 0.3935], ["Si", "4i", 0.281, 0, 0.9449]], "relaxed_in": "r²SCAN", "starting_structure": "a calculated one from the Alexandria database"}, "ground_state": {"method": "r²SCAN", "program": "our DFT code", "energy_above_hull_meV_per_atom": 11, "magnetic_order": "none"}, "notes_on_the_results": {"notes": ["Within 1.5 eV of the Fermi level the density of states, per eV and atom and averaged over about 0.1 eV, is highest (0.62) at the upper end of that range. Within 1.5 eV of the Fermi level it is lowest (0.037) at +0.05 eV."]}, "run_times": {"this_property": ["Our DFT code, r²SCAN single point with density of states, 2 runs (9 atoms, 405 k-points, 2,312-point k-mesh for the density of states): 30 to 38 s each on 16 vCPUs (AMD EPYC).", "Of these, the runs added for the analysis of the shells (methods run: r²SCAN) used 10 vCPU-minutes.", "Of these, the runs added for the analysis of the Fermi level (methods run: r²SCAN) used 8.0 vCPU-minutes.", "A calculation may also rest on runs that weren't added for it."]}}